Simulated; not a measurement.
{"formula": "Y5Fe2Zn", "space_group": "I4/mcm", "property": "electric field gradients and quadrupole couplings", "method": {"name": "r²SCAN", "program": "dft", "known_error": "In our tests on 74 crystals, none a known magnet or with a U, 83 quadrupole couplings lay typically 10% from the measured ones, but small ones can be far off, and in four salts with nearly degenerate d orbitals Fe's Mössbauer splittings were mostly 1.6 to 3 times too large."}, "notes": ["The gradients are for atoms at rest. Vzz is the tensor's principal value of largest size. A coupling is the size of eQVzz/h, for the isotope's tabulated quadrupole moment Q (Stone, IAEA, INDC(NDS)-0833, 2021). A site's number counts its element's sites in the structure's order.", "The remaining notes are on the crystal's structure and ground state.", "r²SCAN puts the magnetic metals Cr, Fe and Co too low in energy beside many of their compounds, so one that has been made can seem unstable, most of all where that element is among its competing phases.", "r²SCAN can give a metal moments that are too large, or that the real one lacks, and can choose the wrong order."], "caution": "Some of these results are doubtful; see the notes after them.", "values": {"sites": {"Y1": {"Vzz_1e21_V_per_m2": 4.95, "asymmetry": 0.36}, "Y2": {"Vzz_1e21_V_per_m2": -1.58, "asymmetry": 0.59}, "Fe": {"Vzz_1e21_V_per_m2": -4.84, "asymmetry": 0.44}, "Zn": {"Vzz_1e21_V_per_m2": 0.99, "asymmetry": 0.32, "Vzz_axis": "along c", "isotope": "67Zn", "quadrupole_coupling_size_MHz": 2.93, "highest_NQR_line_MHz": 0.861}}}, "structure": {"cell": {"a": 7.406, "c": 14.617}, "sites": [["Y", "4c", 0, 0, 0], ["Y", "16l", 0.176, 0.676, 0.1421], ["Fe", "8h", 0.3911, 0.8911, 0], ["Zn", "4a", 0, 0, 0.25]], "relaxed_in": "r²SCAN", "starting_structure": "a calculated one from the Alexandria database"}, "ground_state": {"method": "r²SCAN", "program": "dft", "energy_above_hull_meV_per_atom": 91, "magnetic_order": "antiferromagnetic"}, "notes_on_the_results": {"notes": ["At Y1, Y2 and Fe, a coarser mesh of k-points may change the gradient by up to a quarter, or by 0.04 × 10²¹ V/m² where it is small.", "The gradients are those of the magnetic state, whose order, uneven filling of the orbitals or slight distortion can give a site a gradient or an asymmetry that the structure's symmetry forbids. Where it makes a site's atoms differ, the largest is given. Vzz runs from −1.58 to +0.75 at Y2 and from −4.84 to −1.32 at Fe. An NQR line leaves out the hyperfine field of that order, which would split it.", "The remaining notes are on the crystal's structure and ground state.", "In its magnetic order, a distortion strains the crystal by up to 1.0% and shifts atoms by up to 0.01 Å, which is averaged out in the structure that is given."]}, "run_times": {"this_property": ["r²SCAN single point with electric field gradients, 2 runs (32 atoms, spin-polarised): 71 s (60 k-points) and 1.8 min (128 k-points) on 16 vCPUs (AMD EPYC)."]}}